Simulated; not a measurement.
{"formula": "Sn6SbAs2Te3", "space_group": "C2/m", "property": "electric field gradients and quadrupole couplings", "method": {"name": "r²SCAN+rVV10", "program": "dft", "known_error": "In our tests on 74 crystals, 83 quadrupole couplings of various elements lay typically 10% from the measured ones, and within 25% four times in five, though small ones can be far off."}, "notes": ["The gradients are for atoms at rest. Vzz is the tensor's principal value of largest size. A coupling is the size of eQVzz/h, for the isotope's tabulated quadrupole moment Q (Stone, IAEA, INDC(NDS)-0833, 2021). A site's number counts its element's sites in the structure's order.", "Spin–orbit coupling is left out, which can move the gradients at and beside Sn, Sb and Te. In our tests it moved some heavy elements' by next to nothing, and Bi's in Bi₂Se₃ by over half."], "caution": "Some of these results are doubtful; see the notes after them.", "structure": {"cell": {"a": 7.413, "b": 12.727, "c": 7.511, "beta": 108.65}, "sites": [["Sn", "4i", 0.2743, 0, 0.7772], ["Sn", "8j", 0.2505, 0.3261, 0.772], ["Sb", "2a", 0, 0, 0], ["As", "4g", 0, 0.3325, 0], ["Te", "2d", 0, 0.5, 0.5], ["Te", "4h", 0, 0.1629, 0.5]], "relaxed_in": "r²SCAN+rVV10", "starting_structure": "a calculated one from the Alexandria database"}, "values": {"sites": {"Sn1": {"Vzz_1e21_V_per_m2": -4.15, "asymmetry": 0.54}, "Sn2": {"Vzz_1e21_V_per_m2": -3.3, "asymmetry": 0.47}, "Sb": {"Vzz_1e21_V_per_m2": null}, "As": {"Vzz_1e21_V_per_m2": 0.44, "asymmetry": 0.34, "Vzz_axis": "at 53° to its shortest bond (to Sn)", "isotope": "75As", "quadrupole_coupling_size_MHz": 3.33, "highest_NQR_line_MHz": 1.7}, "Te1": {"Vzz_1e21_V_per_m2": 12.7, "asymmetry": 0.0}, "Te2": {"Vzz_1e21_V_per_m2": 7.95, "asymmetry": 0.28}}}, "ground_state": {"method": "r²SCAN+rVV10", "program": "dft", "energy_above_hull_meV_per_atom": 40, "magnetic_order": "none"}, "notes_on_the_results": {"notes": ["In 10²¹ V/m², Vzz comes out as +1.38 (asymmetry 0.64) at Sb. That isn't given as a value, since it changes much with the k-points.", "At As, a coarser mesh of k-points changes the gradient by 18%.", "By Löwdin's projections, As's p orbital along the axis of Vzz holds 1.21 electrons, and the two across it 1.21 each on average. These counts move charge from anions to cations, so they compare only between sites with like neighbours, and to about 0.03 electron. In our tests an imbalance of under 0.2 electron followed the gradient poorly.", "At Sn1, Sn2, Te1 and Te2, a coarser mesh of k-points may change the gradient by up to a quarter, or by 0.04 × 10²¹ V/m² where it is small."]}, "run_times": {"this_property": ["r²SCAN+rVV10 single point with electric field gradients, 2 runs (12 atoms): 19 s (256 k-points) and 30 s (576 k-points) on 16 vCPUs (AMD EPYC).", "r²SCAN+rVV10 single point (12 atoms, 256 k-points): 27 s on 16 vCPUs (AMD EPYC).", "Together these used 20 vCPU-minutes."]}}